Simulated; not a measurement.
{"formula": "CaAg2In4", "space_group": "Pnma", "property": "relaxed structure and formation energy", "method": {"name": "r²SCAN", "program": "dft", "known_error": "On alloys and other crystals with few anions or none in our tests, it missed measured formation enthalpies by 0.05 eV per atom and volumes by 1.5% on average. Its competing phases and elements may have used any of our builds. Put on one zero, their energies agreed within 0.13 meV per atom in nine of ten, but about one magnetic run in fifty ended in another state."}, "notes": ["A learned potential took the relaxation's first steps, and DFT finished it. No distortion of lower symmetry was looked for, except any that an order of spins or orbitals brings, so the crystal may be unstable against one.", "The hull is built from a list of measured and predicted phases of these elements, in the same method. Most of those were relaxed by a learned potential and then loosely by DFT, which in a few left the potential's cell as it was.", "In our tests the cohesive energies of 22 transition metals missed by 0.4 eV per atom on average, and a compound carries its elements' errors in proportion.", "The states at the Fermi level are averaged over about 0.1 eV.", "A label such as Ag1 counts that element's sites, in the structure's order.", "The formation energy is relative to fcc Ca, fcc Ag and tetragonal In.", "Our list of phases has no other structure of this formula, so none was compared."], "values": {"formation_energy_eV_per_atom": -0.284, "energy_above_hull_meV_per_atom": 11, "cohesive_energy_eV_per_atom": 2.77, "band_gap_eV": 0.0, "states_at_fermi_level_per_eV_per_atom": 0.31, "unenhanced_sommerfeld_coefficient_mJ_per_K2_per_mol_of_atoms": 0.73, "density_g_per_cm3": 7.2, "volume_Å3_per_atom": 23.55, "magnetic_order": "none", "dimensions_of_bonding": 3, "is_polar": false, "nearest_neighbours_Å": {"Ag–In": 2.84, "Ca–In": 3.31}, "neighbours": {"Ca": "10 In at 3.31 to 3.55 Å and 4 Ag (2 at 3.36 and 2 at 3.41 Å)", "Ag1 and Ag2": "7 In at 2.84 to 2.92 Å and 2 Ca at 3.36 to 3.41 Å", "In1": "4 Ag (1 at 2.85 and 3 at 2.92 Å), 5 In (3 at 3.26 and 2 at 3.37 Å) and 1 Ca at 3.55 Å", "In2 and In4": "3 Ag at 2.84 to 2.92 Å, 4 In at 2.94 to 3.33 Å and 3 Ca at 3.31 to 3.42 Å", "In3": "4 Ag (1 at 2.84, 2 at 2.85 and 1 at 2.91 Å), 5 In (1 at 3.15, 2 at 3.33 and 2 at 3.37 Å) and 3 Ca (2 at 3.39 and 1 at 3.41 Å)"}, "lowest_mixture_of_other_formulas": [{"formula": "CaAg6In6", "space_group": "Immm", "share_of_atoms": 0.464, "formation_energy_eV_per_atom": -0.192, "structure_is_from": "Alexandria"}, {"formula": "CaIn2", "space_group": "P6_3/mmc", "share_of_atoms": 0.321, "formation_energy_eV_per_atom": -0.594, "structure_is_from": "the Materials Project"}, {"formula": "AgIn2", "space_group": "Fm-3m", "share_of_atoms": 0.214, "formation_energy_eV_per_atom": -0.066, "structure_is_by_analogy": true}], "energy_above_that_mixture_meV_per_atom": 11}, "structure": {"cell": {"a": 18.216, "b": 4.632, "c": 7.817}, "sites": [["Ca", "4c", 0.146, 0.25, 0.0619], ["Ag", "4c", 0.2167, 0.25, 0.5659], ["Ag", "4c", 0.4606, 0.25, 0.7494], ["In", "4c", 0.0617, 0.25, 0.4718], ["In", "4c", 0.3119, 0.25, 0.2662], ["In", "4c", 0.3125, 0.25, 0.8635], ["In", "4c", 0.466, 0.25, 0.3799]], "relaxed_in": "r²SCAN", "before_relaxation": {"source": "a calculated one from the Alexandria database", "space_group": "Pnma", "cell": {"a": 18.692, "b": 4.706, "c": 7.717}, "sites": [["Ca", "4c", 0.1445, 0.25, 0.0535], ["Ag", "4c", 0.2196, 0.25, 0.5587], ["Ag", "4c", 0.4584, 0.25, 0.746], ["In", "4c", 0.0657, 0.25, 0.4863], ["In", "4c", 0.3118, 0.25, 0.2579], ["In", "4c", 0.3127, 0.25, 0.8551], ["In", "4c", 0.4657, 0.25, 0.3659]]}}, "notes_on_the_results": {"notes": ["The AgIn₂ in the mixture lies 19 meV per atom below a measured form, which is in space group I4/mcm (COD 1509415).", "No moments survive from a start with parallel spins."]}, "run_times": {"relaxation_and_ground_state": ["The learned potential PET-MAD, first guess at the structure, which DFT may not use (28 atoms): 9 s on 4 vCPUs (AMD EPYC).", "r²SCAN single point (28 atoms, 18 k-points, spin-polarised): 76 s on 4 vCPUs (Intel Xeon).", "r²SCAN single point, 3 runs (28 atoms): from 21 s (48 k-points, light settings) to 30 s (48 k-points, spin-polarised, light settings) on 16 vCPUs (Intel Xeon), summing to 79 s.", "r²SCAN relaxation, 2 runs (28 atoms, 5 steps): 74 s (140 k-points) and 97 s (64 k-points) on 16 vCPUs (Intel Xeon).", "r²SCAN single point with band energies (28 atoms, 80 k-points, bands at 102 k-points): 89 s on 16 vCPUs (Intel Xeon).", "Together these used 96 vCPU-minutes."]}}